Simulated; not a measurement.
{"material": "amorphous SiO₂/largely crystalline HfO₂ with an oxide layer of 75% Mg and 25% Pr", "family": "dipole layers between amorphous silica and largely crystalline hafnia", "design": {"dopant": "Mg", "codopant": "Pr", "share": 25}, "added_cations_1e14_per_cm2": {"Mg": 5.44, "Pr": 1.81}, "method": "Learned potentials made this structure. NEP89 quenched the two films, and PET-MAD relaxed them, and then, with every mass set to 25 u, melted the middle of the stack at 5000 K, held it at 3200 K for 4.5 ps, cooled it to 1400 K in 9 ps and then to 100 K, and relaxed it. r²SCAN in our DFT code at 500 eV (PAW, Γ point, dipole correction) then relaxed it for up to 12 steps, towards 0.12 eV/Å. Atoms tagged 0 stayed where the potentials put them, and those tagged 2 moved as one body. The undoped stacks' and crystalline oxides' values were calculated beforehand in our DFT code, with the same PAW files. A threshold shift is the vacuum step of a blank, which is the same stack with a layer of HfO₂, less this stack's. The learned potential is poor for open 4f shells, so it melted La in place of Pr, and only the DFT relaxation tells the two apart. There Pr is trivalent, with its 4f electrons held in the core, so their levels are left out of the gap.", "check_against_measurements": "This method missed its check: for six elements, differences between mean shifts were 0.32 V off, where 0.25 was allowed and predicting no change gives 0.44. That supports a large change's direction, and not its size. The other quantities are unchecked. No measured shift was compared for Pr.", "limits": "There is no silicon channel, gate metal or fixed charge, and the layer was put at the interface by hand. The potentials have no explicit long-range electrostatics. PET-MAD's energies favour large dipoles more than r²SCAN's do, so it probably exaggerates differences between layers. The slab's free faces can set its gap. The melt's height is fixed by an assumed volume for each oxide, which the added thickness mostly repeats.", "note": "This is one small glass. Its step scatters from glass to glass by 0.6 to 1.2 V, depending on the layer, so only the mean of many is a prediction. A state's shares are as our DFT code divides it among the atoms, and another division would give other shares.", "caution": "Some of these results are doubtful; see the notes after them.", "zero_of_the_shifts": "The blank only adds HfO₂ to HfO₂, which should shift nothing, yet its vacuum step lies 0.26 ± 0.05 V from that of the stack with no layer, for an unknown cause. So the zero of these shifts is unsure by about that much, and those from the blank were mostly more negative than the measured ones.", "threshold_shift_of_all_cells_V": {"mean": -0.412, "standard_error": 0.072, "cells": 128, "mean_from_the_stack_with_no_layer": -0.147}, "r2SCAN": {"vacuum_step_hafnia_less_silica_eV": -2.249, "slab_gap_eV": 3.208, "highest_filled_state_shares": {"O": 0.94, "Si": 0.01, "Hf": 0.0, "Mg": 0.02, "Pr": 0.02}, "lowest_empty_state_shares": {"O": 0.41, "Si": 0.0, "Hf": 0.59, "Mg": 0.0, "Pr": 0.0}, "threshold_shift_V": 0.88, "largest_force_left_eV_per_angstrom": 0.082, "dopants": {"Mg": {"effective_coordination_number": 4.18, "oxygen_bond_angstrom": 2.017, "share_of_its_oxygens_on_Si": 0.71, "share_of_its_oxygens_on_Hf": 0.24}, "Pr": {"effective_coordination_number": 4.65, "oxygen_bond_angstrom": 2.349, "share_of_its_oxygens_on_Si": 0.36, "share_of_its_oxygens_on_Hf": 0.55}}, "Si_O_Si_bridges": 41, "oxygens_on_one_Si": 14, "O_O_bonds": 0}, "structure_from_the_learned_potentials": {"cell_angstrom": [10.5, 10.5, 28.0], "elements": "O O Si O O O O Si Si O O Si O O O Si O O Si Si Si O O Si O O O Si O O Si Si O O O O O Si Si O O O Si Si O O Si O O Si O O O O O O O O O Si O Si Si O O O O Si Si O O Si Hf O O O Hf Hf O O O Hf O Hf O Hf Hf O O Hf Hf O O O O Hf O O O O Hf Hf O Hf Hf O O O O O O O O O Hf Hf Hf Hf O O O O O Hf O O Hf O O O O Hf O O O Hf Hf O O O Hf O O O Mg O O Mg O O Pr Mg Mg Mg O O Mg O O Pr O", "tags": "10001011101011000110110111110011001110110101000100010101111001010000100011221212111121222222212221121212211211221112122212211111111212221122122111111111111111111", "positions_angstrom": [[9.399, 2.137, 11.139], [0.514, 7.755, 7.955], [7.578, 5.099, 5.994], [5.448, 2.96, 7.348], [0.683, 3.998, 10.72], [6.96, 9.418, 5.777], [0.958, 1.975, 12.482], [0.018, 5.432, 11.208], [2.65, 0.564, 9.506], [1.35, 4.02, 5.41], [2.645, 10.269, 13.602], [0.034, 3.964, 6.394], [1.34, 1.501, 9.855], [5.692, 1.083, 10.969], [3.249, 5.728, 5.64], [6.077, 6.374, 8.248], [7.47, 6.648, 5.42], [9.988, 6.137, 9.819], [0.502, 2.386, 11.004], [3.808, 7.034, 6.404], [6.051, 2.61, 10.438], [9.392, 5.204, 12.311], [5.039, 7.69, 5.575], [6.291, 0.115, 14.181], [2.873, 6.856, 17.657], [7.893, 10.383, 10.408], [7.354, 2.39, 9.485], [5.418, 7.314, 11.056], [6.71, 7.757, 7.681], [0.316, 5.029, 7.585], [7.9, 0.871, 9.141], [3.725, 0.51, 12.514], [4.504, 6.445, 7.778], [2.979, 3.756, 7.481], [7.425, 0.156, 12.905], [3.224, 0.128, 11.002], [5.072, 10.24, 13.083], [4.164, 3.02, 8.305], [2.643, 9.003, 14.679], [8.634, 2.928, 13.763], [4.05, 3.232, 5.157], [2.045, 6.089, 9.311], [5.555, 2.891, 5.742], [10.41, 10.021, 15.588], [9.461, 0.794, 8.588], [3.743, 1.508, 8.714], [9.966, 0.881, 7.058], [6.002, 8.843, 11.098], [0.534, 10.145, 6.746], [2.902, 4.169, 5.89], [2.411, 9.718, 8.485], [6.098, 6.424, 9.846], [6.595, 4.036, 5.23], [6.375, 3.504, 11.727], [0.008, 2.388, 6.782], [6.529, 9.254, 15.044], [5.783, 6.566, 12.409], [3.248, 5.053, 11.724], [3.787, 7.409, 10.786], [0.559, 6.25, 8.596], [9.084, 4.483, 5.828], [6.634, 10.292, 11.44], [1.488, 8.949, 7.4], [4.822, 3.47, 9.739], [8.576, 0.774, 6.248], [6.12, 1.372, 5.567], [6.996, 5.216, 7.529], [7.029, 0.372, 6.503], [2.654, 6.232, 10.827], [2.605, 8.134, 6.514], [6.599, 0.377, 8.127], [6.583, 7.89, 6.056], [1.697, 2.19, 17.435], [1.208, 5.32, 15.073], [6.452, 5.458, 22.835], [1.533, 0.21, 21.029], [4.454, 3.536, 18.698], [2.644, 8.956, 21.311], [0.282, 3.606, 16.943], [9.31, 3.708, 20.83], [8.178, 1.99, 19.185], [1.423, 5.437, 17.02], [6.095, 1.466, 15.045], [9.515, 3.677, 18.692], [4.01, 1.96, 22.799], [1.761, 8.661, 17.464], [0.058, 0.206, 22.416], [4.063, 0.21, 20.835], [9.259, 1.959, 22.79], [2.647, 1.959, 21.32], [7.894, 5.457, 21.307], [9.257, 5.462, 22.786], [6.454, 8.952, 22.835], [3.054, 1.723, 18.942], [1.201, 1.958, 22.843], [5.309, 0.204, 22.42], [4.061, 3.706, 20.836], [0.408, 7.205, 17.108], [0.656, 0.117, 17.03], [6.78, 3.705, 21.028], [4.563, 7.364, 18.695], [5.307, 7.204, 22.413], [1.071, 8.903, 15.184], [5.308, 3.706, 22.421], [7.896, 1.956, 21.313], [8.143, 5.402, 19.18], [5.496, 3.459, 16.969], [1.53, 3.708, 21.03], [5.571, 8.936, 19.305], [3.046, 9.093, 19.024], [9.308, 7.206, 20.824], [6.78, 0.206, 21.026], [7.138, 5.503, 15.425], [8.231, 7.098, 17.282], [6.924, 1.89, 17.418], [0.055, 3.707, 22.418], [7.408, 9.052, 16.937], [2.644, 5.459, 21.313], [1.2, 5.46, 22.837], [9.312, 0.211, 20.828], [0.311, 8.944, 18.953], [4.058, 7.205, 20.829], [6.453, 1.954, 22.839], [4.607, 0.081, 18.826], [8.127, 3.695, 17.18], [0.212, 5.39, 18.817], [9.646, 0.2, 18.745], [5.612, 1.907, 19.041], [4.23, 4.68, 14.303], [5.779, 7.344, 17.086], [8.407, 0.502, 17.169], [0.055, 7.207, 22.41], [8.276, 9.034, 19.024], [1.527, 7.208, 21.018], [4.01, 8.955, 22.785], [7.894, 8.956, 21.305], [6.933, 5.499, 17.391], [2.716, 2.058, 15.766], [6.778, 7.206, 21.018], [1.202, 8.954, 22.835], [9.601, 7.204, 18.718], [9.259, 8.958, 22.781], [4.009, 5.46, 22.791], [5.26, 5.418, 18.84], [2.513, 5.691, 13.637], [1.246, 6.424, 11.765], [2.708, 4.023, 17.863], [4.506, 2.865, 15.153], [3.136, 7.603, 14.081], [10.448, 0.734, 14.576], [5.416, 6.831, 14.57], [4.598, 3.977, 12.485], [8.296, 3.608, 11.954], [1.808, 1.574, 14.1], [3.284, 9.314, 16.159], [0.226, 1.957, 18.933], [9.427, 1.328, 13.016], [9.131, 9.109, 15.838], [5.925, 0.064, 17.329], [9.269, 4.581, 14.852], [3.763, 2.051, 13.012]]}, "structure_after_r2SCAN": {"cell_angstrom": [10.5, 10.5, 28.0], "elements": "O O Si O O O O Si Si O O Si O O O Si O O Si Si Si O O Si O O O Si O O Si Si O O O O O Si Si O O O Si Si O O Si O O Si O O O O O O O O O Si O Si Si O O O O Si Si O O Si Hf O O O Hf Hf O O O Hf O Hf O Hf Hf O O Hf Hf O O O O Hf O O O O Hf Hf O Hf Hf O O O O O O O O O Hf Hf Hf Hf O O O O O Hf O O Hf O O O O Hf O O O Hf Hf O O O Hf O O O Mg O O Mg O O Pr Mg Mg Mg O O Mg O O Pr O", "tags": "10001011101011000110110111110011001110110101000100010101111001010000100011221212111121222222212221121212211211221112122212211111111212221122122111111111111111111", "positions_angstrom": [[9.388, 2.029, 11.027], [0.514, 7.755, 7.955], [7.578, 5.099, 5.994], [5.448, 2.96, 7.348], [0.647, 3.932, 10.685], [6.96, 9.418, 5.777], [0.934, 1.87, 12.406], [-0.013, 5.356, 11.184], [2.651, 0.547, 9.472], [1.35, 4.02, 5.41], [2.563, 10.038, 13.52], [0.034, 3.964, 6.394], [1.343, 1.478, 9.794], [5.686, 1.004, 10.903], [3.249, 5.728, 5.64], [6.077, 6.374, 8.248], [7.47, 6.648, 5.42], [9.984, 6.116, 9.818], [0.48, 2.314, 10.94], [3.808, 7.034, 6.404], [6.03, 2.546, 10.416], [9.352, 5.083, 12.275], [5.039, 7.69, 5.575], [6.226, -0.24, 14.049], [2.742, 6.427, 17.356], [7.917, 10.332, 10.354], [7.352, 2.383, 9.484], [5.412, 7.268, 11.011], [6.71, 7.757, 7.681], [0.316, 5.029, 7.585], [7.91, 0.868, 9.124], [3.655, 0.319, 12.477], [4.504, 6.445, 7.778], [2.979, 3.756, 7.481], [7.355, -0.078, 12.81], [3.186, 0.044, 10.951], [4.978, 10.015, 12.994], [4.164, 3.02, 8.305], [2.58, 8.756, 14.58], [8.59, 2.681, 13.613], [4.05, 3.232, 5.157], [2.04, 6.076, 9.294], [5.555, 2.891, 5.742], [10.266, 9.611, 15.364], [9.461, 0.794, 8.588], [3.743, 1.508, 8.714], [9.966, 0.881, 7.058], [5.943, 8.801, 10.89], [0.534, 10.145, 6.746], [2.902, 4.169, 5.89], [2.411, 9.718, 8.485], [6.088, 6.344, 9.836], [6.595, 4.036, 5.23], [6.322, 3.387, 11.744], [0.008, 2.388, 6.782], [6.426, 8.856, 14.83], [5.881, 6.609, 12.366], [3.233, 4.932, 11.636], [3.774, 7.331, 10.807], [0.559, 6.25, 8.596], [9.084, 4.483, 5.828], [6.614, 10.191, 11.303], [1.488, 8.949, 7.4], [4.814, 3.441, 9.748], [8.576, 0.774, 6.248], [6.12, 1.372, 5.567], [6.996, 5.216, 7.529], [7.029, 0.372, 6.503], [2.643, 6.159, 10.806], [2.605, 8.134, 6.514], [6.599, 0.377, 8.127], [6.583, 7.89, 6.056], [1.51, 1.751, 17.265], [1.096, 4.93, 14.898], [6.247, 4.948, 22.572], [1.328, -0.3, 20.766], [4.286, 3.059, 18.475], [2.439, 8.447, 21.048], [0.119, 3.169, 16.712], [9.105, 3.199, 20.568], [7.992, 1.479, 18.926], [1.299, 4.995, 16.837], [6.048, 1.07, 14.995], [9.323, 3.201, 18.443], [3.805, 1.45, 22.536], [1.559, 8.222, 17.263], [-0.148, -0.303, 22.153], [3.858, -0.299, 20.572], [9.053, 1.45, 22.528], [2.442, 1.45, 21.057], [7.689, 4.948, 21.044], [9.052, 4.953, 22.524], [6.248, 8.443, 22.573], [2.859, 1.247, 18.74], [0.996, 1.448, 22.58], [5.103, -0.305, 22.157], [3.855, 3.197, 20.573], [0.261, 6.741, 16.886], [0.476, -0.29, 16.82], [6.574, 3.196, 20.765], [4.397, 6.886, 18.47], [5.102, 6.695, 22.151], [0.994, 8.541, 15.005], [5.103, 3.196, 22.158], [7.691, 1.447, 21.05], [7.95, 4.901, 18.934], [5.342, 3.071, 16.751], [1.325, 3.198, 20.767], [5.344, 8.464, 19.143], [2.839, 8.571, 18.823], [9.102, 6.697, 20.561], [6.575, -0.303, 20.763], [6.941, 5.044, 15.212], [8.116, 6.549, 16.998], [6.736, 1.39, 17.1], [-0.15, 3.198, 22.156], [7.3, 8.544, 16.697], [2.439, 4.95, 21.05], [0.994, 4.951, 22.574], [9.106, -0.298, 20.566], [0.116, 8.49, 18.714], [3.853, 6.696, 20.566], [6.248, 1.444, 22.577], [4.402, -0.428, 18.537], [7.962, 3.219, 16.93], [0.034, 4.918, 18.597], [9.446, -0.24, 18.491], [5.404, 1.4, 18.72], [4.073, 4.424, 14.199], [5.666, 6.92, 16.898], [8.27, 0.049, 16.873], [-0.15, 6.698, 22.148], [8.086, 8.541, 18.736], [1.322, 6.698, 20.756], [3.805, 8.446, 22.523], [7.689, 8.447, 21.042], [6.735, 4.968, 17.161], [2.596, 1.708, 15.642], [6.573, 6.697, 20.755], [0.997, 8.445, 22.573], [9.428, 6.716, 18.463], [9.054, 8.449, 22.518], [3.803, 4.951, 22.528], [5.081, 4.946, 18.622], [2.387, 5.452, 13.523], [1.236, 6.311, 11.762], [2.512, 3.587, 17.761], [4.347, 2.559, 14.961], [3.09, 7.361, 13.996], [10.311, 0.318, 14.343], [5.282, 6.472, 14.459], [4.467, 3.723, 12.386], [8.265, 3.469, 11.859], [1.622, 1.285, 14.018], [3.141, 9.083, 16.098], [0.035, 1.5, 18.73], [9.334, 1.098, 12.842], [9.046, 8.619, 15.617], [5.832, -0.493, 17.151], [9.161, 4.38, 14.719], [3.738, 1.845, 13.006]]}, "notes_on_the_results": {"known_limit": "Where our DFT code holds a lanthanide's 4f shell in the core, it uses pslibrary's PAW files with an added f projector. That projector was set by agreement with VASP, so a repeat in VASP isn't wholly independent. "}, "run_times": ["melt and quench of 2 cells with the learned potential PET-MAD, 64 runs (161 atoms): 2,188 to 4,863 s each on 4 vCPUs (AMD EPYC, Intel Xeon).", "r²SCAN relaxation in our DFT code, 128 runs (161 atoms): 121 to 919 s each on 16 vCPUs (AMD EPYC, Intel Xeon).", "HSE06 single point in our DFT code, 4 runs (161 atoms): 596 to 662 s each on 16 vCPUs (AMD EPYC)."]}